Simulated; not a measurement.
{"formula": "Ga3Al5", "space_group": "Fmmm", "property": "Bader charges", "method": {"name": "r²SCAN, with Bader's analysis of the density", "program": "our DFT code", "known_error": "In our tests on over 100 crystals, our DFT code's and VASP's mean charges of an element differed by 0.01 e in the median, and by about 0.3 e at most, in perchlorates, where our DFT code's match a calculation with all the electrons."}, "notes": ["Sites are numbered by element in the order of the structure's list, and are given only where an element's atoms differ by 0.05 e or more.", "A Bader charge is not an oxidation state: in a salt it's usually smaller, and in an alloy it also counts how the atoms share the space.", "Our own script averages the atoms' charges, and gives any maximum of the density on a bond between two like atoms of a non-metal or metalloid to those atoms.", "Electrons between the atoms, as in an electride, count as an atom's unless the density has a maximum there."], "structure": {"cell": {"a": 5.767, "b": 7.865, "c": 11.54}, "sites": [["Ga", "4a", 0, 0, 0], ["Ga", "8i", 0, 0, 0.2526], ["Al", "4b", 0, 0, 0.5], ["Al", "16j", 0.25, 0.25, 0.1244]], "relaxed_in": "r²SCAN", "starting_structure": "a calculated one from the Alexandria database"}, "values": {"mean_charges_e": {"Ga": -0.65, "Al": 0.39}, "charges_of_unlike_sites_e": {"Al1": 0.22, "Al2": 0.43}, "mean_basin_volumes_Å3": {"Ga": 19.3, "Al": 14.6}}, "ground_state": {"method": "r²SCAN", "program": "our DFT code", "energy_above_hull_meV_per_atom": 76, "magnetic_order": "none"}, "run_times": {"this_property": ["Our DFT code, r²SCAN single point with Bader charges (8 atoms, 720 k-points): 20 s on 4 vCPUs (AMD EPYC)."]}}